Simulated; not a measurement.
{"formula": "SrCu2AlSe4", "space_group": "I-42m", "property": "optical response and colour of a metal", "method": {"name": "r²SCAN", "program": "dft", "known_error": "In our tests on 21 metals, its reflectance near 633 nm missed the measured one by 4 percentage points in the median, but by 19 to 28 in copper, TiN and AuAl₂, and in an earlier test by 38 in VN."}, "notes": ["The spectrum is that of independent particles, without local fields or spin–orbit coupling. The free electrons' damping isn't calculated, but taken as 0.1 eV. The transitions between bands are smeared by 0.1 eV, and their lifetimes, which would smooth peaks and dips, are left out.", "A reflectance is a flat surface's at normal incidence, and the colour is that of its mirror reflection in daylight. They and ε are means over polarisations. The film is free-standing and has that mean ε, and the sunlight is AM1.5G. The sphere is far smaller than the wavelength, and a value for a range is a mean over photon energy.", "r²SCAN puts the filled d bands of Cu too high, so any transitions from them begin too low, in a true metal by some tenths of an eV.", "The lowest plasmon is taken as the first energy at which ε₁ rises through zero with an ε₂ under 2, or under 5 if that zero is sharp. The strongest peak of energy loss can lie far higher."], "structure": {"cell": {"a": 6.708, "c": 8.083}, "sites": [["Sr", "2a", 0, 0, 0], ["Cu", "4d", 0, 0.5, 0.25], ["Al", "2b", 0, 0, 0.5], ["Se", "8i", 0.2043, 0.2043, 0.328]], "relaxed_in": "r²SCAN", "starting_structure": "a calculated one from the Alexandria database"}, "values": {"unscreened_plasma_energy_of_free_electrons_eV": 1.93, "least_unscreened_plasma_energy_over_polarisations_eV": 1.6, "polarisation_of_plasmon_and_onset": "across c", "lowest_plasmon_eV": 1.02, "interband_onset_eV": null, "width_of_clear_window_above_plasmon_eV": 0.0, "reflectance_percent": {"450 nm": 25, "550 nm": 18, "633 nm": 21, "650 nm": 20}, "permittivity_at_633_nm": {"ε1": 5.9, "ε2": 2.7}, "interband_ε2": {"0.5 eV": 17, "0.75 eV": 6.5, "1 eV": 1.3, "1.25 eV": 1.8, "1.5 eV": 1.6, "2 eV": 2.8, "3 eV": 4.6, "5 eV": 6.8}, "colour_CIELAB": {"L*": 51, "a*": 7, "b*": -9, "C*": 12}, "sunlight_absorbed_by_an_opaque_piece_percent": 77, "daylight_through_a_10_nm_film_percent": 76, "width_of_hyperbolic_range_eV": 0.0, "absorption_of_a_small_sphere_in_water_um2_per_um3": {"400 to 700 nm": 5.3, "700 to 1350 nm": 5.9}, "mean_interband_ε2_from_800_to_2500_nm": 4.7}, "ground_state": {"method": "r²SCAN", "program": "dft", "energy_above_hull_meV_per_atom": 69, "magnetic_order": "none"}, "notes_on_the_results": {"notes": ["The free electrons' plasma energy is 1.93 eV (2.1 across c and 1.6 along c). The plasmon is given for light polarised across c, where the crystal conducts best. With the transitions between bands, the lowest plasmon lies at 1.02 eV, where that polarisation's ε₁ rises through zero and ε₂, with the free electrons' part, is 2.0. By axis, the lowest plasmons are: 1.02 eV across c and 0.83 eV along c.", "Up to 8 eV, the mean ε₂ of the transitions between bands has local peaks of 17 at 0.5 eV, 2.8 at 2.0 eV, 6.2 at 3.3 eV and 8.6 at 6.7 eV. For light polarised across c, the ε₂ of the transitions between bands is already over 1 at 0.3 eV, the lowest energy that is looked at, so no onset is given. It is over 1 at the plasmon, so no clear window, in which it would stay under 1, opens there.", "At 633 nm, depending on the polarisation, it reflects 23% across c and 16% along c, a contrast of 7 points.", "Between 0.5 and 5 eV, a small sphere of it in water absorbs with its most prominent peak at 0.92 eV, where its cross-section for each volume is 23 μm² per μm³ and ε is −3.0 + 3.0i for the polarisation that absorbs most. The sphere's plasmon needs ε₁ near −3.5 and a small ε₂.", "From 6.80 eV to 7.65 eV, ε₁ is negative for one polarisation and positive for another, and that is the widest of several such stretches. But to count as hyperbolic it has to be larger in size than ε₂ in both, and no such range is 0.05 eV wide. Within that stretch it comes nearest at 7.22 eV, where ε is −0.94 + 7.4i across c and 0.96 + 7.8i along c."]}, "run_times": {"this_property": ["r²SCAN single point with independent-particle optics (8 atoms, 7×7×7 k-mesh, 115 bands, k·p interpolation between the k-points): 67 s on 4 vCPUs (AMD EPYC)."]}}